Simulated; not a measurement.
{"formula": "Ag2W2O7", "space_group": "P-1", "property": "vacancy", "of": {"defect": "W vacancy", "site": ["W", "2i", 0.2321, 0.2465, 0.7239], "charge": 0}, "method": {"name": "r²SCAN supercell, relaxed in a fixed cell", "program": "dft", "known_error": "In 25 pure metals the vacancy's energy was 0.3 eV from the measured one on average and up to 1.1 eV off, and five vacancies other than O's in compounds with a gap were 0.2 to 1.1 eV too low; no alloy or metallic compound was checked, and of magnetic compounds only two oxides, whose O vacancies were 0.3 and 0.9 eV too high."}, "notes": ["Those differ slightly, which adds to the error of any difference between the runs, and can by itself fail a check.", "It is in a supercell of 88 atoms that repeats every 10.1 Å.", "In the compound the chemical potential of W is at most its element's, and wherever it is lower, the vacancy costs less by as much.", "Only the neutral defect was calculated, though in a crystal with a gap a charged one may cost less.", "An element's sites are numbered in the order in which the structure lists them.", "The values leave out spin–orbit coupling.", "The remaining notes are on the crystal's structure and ground state.", "r²SCAN puts Cu's and Ag's filled d levels too high, so such a compound's gap is typically 0.8 to 1.5 eV too narrow, and can close."], "caution": "Some of these results are doubtful; see the notes after them.", "structure": {"cell": {"a": 6.014, "b": 7.084, "c": 7.605, "alpha": 72.55, "beta": 85.53, "gamma": 76.52}, "sites": [["Ag", "2i", 0.2212, 0.2132, 0.2452], ["Ag", "2i", 0.2237, 0.835, 0.539], ["W", "2i", 0.2321, 0.2465, 0.7239], ["W", "2i", 0.2254, 0.7906, 0.046], ["O", "2i", 0.0733, 0.7865, 0.2954], ["O", "2i", 0.1075, 0.1426, 1.0018], ["O", "2i", 0.1654, 0.5052, 0.6983], ["O", "2i", 0.2771, 0.5361, 0.0686], ["O", "2i", 0.2987, 0.9016, 0.8046], ["O", "2i", 0.3424, 0.2271, 0.5051], ["O", "2i", 0.482, 0.816, 0.1536]], "relaxed_in": "r²SCAN", "starting_structure": "a measured one from the Crystallography Open Database"}, "values": {"formation_energy_with_its_atom_put_in_its_element_eV": 11.44, "the_same_with_no_atom_moved_eV": 17.31, "element_as": "bcc W (space group Im-3m)", "change_of_net_moment_muB": null}, "ground_state": {"method": "r²SCAN", "program": "dft", "energy_above_hull_meV_per_atom": 0, "magnetic_order": "none"}, "notes_on_the_results": {"notes": ["Of the sites that DFT relaxed, the cheapest is W1.", "Relaxing moves the nearest atoms: 4 O by between 0.39 Å inwards and 0.30 Å outwards. That counts only the distance from the site, and the whole move is up to 1.30 Å. The distances that shorten by 0.4 Å or more, to under 3.6 Å, are 1 O–O from 2.77 to 1.21 Å, 1 Ag–O from 3.13 to 2.68 Å, 1 Ag–O from 4.48 to 3.22 Å, 1 O–O from 3.77 to 3.14 Å and 1 O–O from 3.81 to 3.38 Å.", "Some of its spins oppose each other, with up to 0.6 μB on one atom. A state with another net moment lies within 0.02 eV of this one, so its moment is unsure. The crystal's gap in r²SCAN is 1.81 eV, and the vacancy leaves 1.0 empty states in it, about 1.3 eV above the valence band, and 2.0 holes in the valence band or near it. Further empty levels lie down to about 0.2 eV under the conduction band. Electrons or holes crowd the band of so small a cell, and an estimate of that, 0.07 eV, has been taken off the energy.", "Many real oxides, nitrides and halides trap a hole on one or two anions beside a cation's vacancy, and a functional without exact exchange tends to spread it. So such a vacancy's empty levels may lie much deeper in the gap, and nothing here shows that it is a shallow acceptor.", "A learned potential (PET-OMat) gave DFT its first guesses. It also pushed the atoms around this vacancy to look for other minima, and the lowest that it reached in that way led DFT to a higher form. 20 further starting structures for DFT had a new bond or two between the vacancy's anions, or one anion moved into the empty site. Those gave no clearly lower form. Each guess in which two O had paired was also relaxed with spin on them from its first step. That gave the lowest form. Such a search can miss a still lower form. Also relaxed: W1 from a starting structure with spin from the first step on a guess's pair of O, 0.10 eV higher (its largest move is O's 1.32 Å and its shortest new contact is O–O at 1.21 Å); W2 from a starting structure with spin from the first step on a guess's pair of O, 0.22 eV higher (its largest move is O's 0.86 Å and its shortest new contact is O–O at 1.21 Å); W2 from a starting structure with an anion in the empty site, 0.22 eV higher (its largest move is O's 0.88 Å and its shortest new contact is O–O at 1.21 Å); W2 from a starting structure with spin from the first step on a guess's pair of O, 0.22 eV higher; W1 from its first guess, 0.29 eV higher; W1 from a pushed guess, 0.51 eV higher; W2 from its first guess, 0.57 eV higher; W2 from a starting structure with bonded anions, 0.71 eV higher; W1 from a starting structure with bonded anions, 0.74 eV higher; W1 from a starting structure with bonded anions, 0.77 eV higher; W1 from a starting structure with an anion in the empty site, 0.92 eV higher; W2 from a starting structure with an anion in the empty site, 1.08 eV higher; and 12 more. Part of that comparison is only on the relaxation's coarser k-points.", "The remaining notes are on the crystal's structure and ground state.", "The crystal's relaxation moved far from the starting structure."]}, "run_times": {"this_property": ["The learned potential PET-OMat, relaxations of a supercell with a vacancy (87 atoms, 2 defect positions): 5.8 min on 16 vCPUs (AMD EPYC).", "r²SCAN relaxation in a fixed cell, 52 runs (87 atoms, 8 k-points): from 93 s (14 steps) to 5.7 min (19 steps) on 16 vCPUs (AMD EPYC), summing to 2.6 h.", "r²SCAN single point, 64 runs (87 atoms, spin-polarised): from 45 s to 4.2 min (both of those: 8 k-points) on 16 vCPUs (AMD EPYC), summing to 91 min.", "r²SCAN single point, 2 runs (22 atoms): 10 s (32 k-points) and 55 s (72 k-points) on 4 vCPUs.", "r²SCAN single point, 4 runs (87 atoms, 8 k-points, spin-polarised): 3.2 to 12 min each on 16 vCPUs, summing to 28 min.", "r²SCAN single point (87 atoms, 8 k-points, spin-polarised): 39 min on 32 vCPUs (AMD EPYC).", "r²SCAN single point, with its SCF unconverged (87 atoms, 8 k-points, spin-polarised): 13 min on 16 vCPUs (AMD EPYC).", "r²SCAN relaxation in a fixed cell, 9 runs (8 k-points): from 2.0 min (88 atoms, 6 steps) to 30 min (87 atoms, spin-polarised, 11 steps) on 16 vCPUs (Intel Xeon), summing to 70 min.", "r²SCAN single point, 6 runs (87 atoms, 8 k-points, spin-polarised): 4.3 to 14 min each on 4 vCPUs (Intel Xeon), summing to 50 min.", "r²SCAN single point, 4 runs (87 atoms, 18 k-points, spin-polarised): 2.6 to 3.8 min each on 16 vCPUs (Intel Xeon), summing to 13 min.", "Together these used 124 vCPU-hours.", "Its runs, timed or not, include those on the perfect crystal, but not any shared ones behind its element's energy."]}}